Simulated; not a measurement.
{"formula": "BaMnPF", "space_group": "P4/nmm", "property": "orbital make-up of the electronic states", "method": {"name": "r²SCAN, with Löwdin's projections of the states", "program": "our DFT code", "known_error": "In our tests on 61 crystals, our DFT code and VASP agreed within 0.05 eV on a centre and 1 point on a share nine times in ten, but another choice of orbitals often changes a share by 10 to 60% of itself, and typically moves a centre by 0.1 eV, or by 0.3 for an early metal's d and 0.7 for a metal's p."}, "notes": ["Our DFT code projects the states on free atoms' orbitals, made orthogonal by Löwdin's method, and our own script averages over energy, so counts and shares are approximate.", "A shell's centre is the mean energy of the middle 80% of its filled states, over all its element's atoms, and its marks are the means around their 10% and 90% points. Its count includes its share of the bonds, so a formally empty shell has one too.", "What a shell has below the lowest energy that is counted, as in the 2s bands of N, O and F, is left out, so its count can be short.", "Energies are from the valence-band top, and states are counted down to −12 eV, or −17 for Ba 5p. A shell may have gaps between its marks, so its centre is a mean and needn't be a level. Weight in a distant band can pull a mark far out, and the centre too.", "The shares of the highest filled and the lowest empty state are means over any states that are degenerate with them. Those within 0.3 eV can differ, since a flatter band nearby can outweigh that state.", "The rest of the states lies in shells that aren't named, such as most elements' outer s, or in no orbital, as between the atoms. Most metals' empty p shells aren't projected on, so their neighbours' counts and shares take in part of that weight.", "The empty d shell of Ba is projected on for the shares, and not for the counts.", "The d shell of Ba is wide enough to take in part of the neighbours' states, so its weight in the filled states can be too high.", "These states are calculated without spin–orbit coupling, which would split Ba 5p.", "The remaining notes are on the crystal's structure and ground state.", "r²SCAN can choose the wrong magnetic order, or give one to a crystal that really has none."], "caution": "The crystal's structure or ground state is in some doubt; see the notes after the results.", "values": {"filled_shells": {"Ba 5p": {"electrons_per_atom": 5.9, "centre_eV": -13.1, "lower_mark_eV": -13.4, "upper_mark_eV": -11.9}, "Mn 3d": {"electrons_per_atom": 5.5, "centre_eV": -2.83, "lower_mark_eV": -4.1, "upper_mark_eV": -0.9}, "P 3p": {"electrons_per_atom": 4.5, "centre_eV": -2.5, "lower_mark_eV": -4.3, "upper_mark_eV": -0.6}, "F 2p": {"electrons_per_atom": 5.7, "centre_eV": -5.67, "lower_mark_eV": -6.0, "upper_mark_eV": -5.2}}, "shares_within_0.3_eV_of_the_valence_band_top_percent": {"P 3p": 47, "Mn 3d": 41, "Ba 5d": 7, "F 2p": 1, "the rest": 5}, "shares_within_0.3_eV_of_the_conduction_band_bottom_percent": {"Mn 3d": 69, "Ba 5d": 15, "P 3p": 2, "F 2p": 1, "the rest": 13}, "shares_of_the_highest_filled_state_percent": {"P 3p": 47, "Mn 3d": 45, "Ba 5d": 4, "the rest": 3}, "shares_of_the_lowest_empty_state_percent": {"Mn 3d": 71, "Ba 5d": 12, "F 2p": 2, "the rest": 14}}, "structure": {"origin_choice": 2, "cell": {"a": 4.166, "c": 9.522}, "sites": [["Ba", "2c", 0.25, 0.25, 0.3329], ["Mn", "2a", 0.75, 0.25, 0], ["P", "2c", 0.25, 0.25, 0.8593], ["F", "2b", 0.75, 0.25, 0.5]], "relaxed_in": "r²SCAN", "starting_structure": "a measured one from the Crystallography Open Database"}, "ground_state": {"method": "r²SCAN", "program": "our DFT code", "energy_above_hull_meV_per_atom": 0, "magnetic_order": "antiferromagnetic"}, "notes_on_the_results": {"notes": ["The highest energy at which Ba 5p holds most of the states is −12.76 eV, and the next band begins 1.80 eV above that.", "The remaining notes are on the crystal's structure and ground state.", "Without a U, the gap in r²SCAN of a compound with moments on an open d shell can be several times too narrow."]}, "run_times": {"this_property": ["Our DFT code, r²SCAN single point with density of states, 2 runs (8 atoms, 108 k-points, 1,014-point k-mesh for the density of states, spin-polarised): 23 to 34 s each on 16 vCPUs.", "Of these, the runs added for the analysis of the shells used 9.1 vCPU-minutes.", "Of these, the runs added for the analysis of the band edges used 6.1 vCPU-minutes."]}}